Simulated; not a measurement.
{"formula": "K2PaIrO6", "space_group": "Fm-3m", "property": "relaxed structure and formation energy", "method": {"name": "r²SCAN", "program": "The DFT code, and the DFT code for spin–orbit coupling, in r²SCAN's locally collinear form", "known_error": "On compounds of Pa to Cm in our tests, with or without rVV10, it missed over 50 measured formation enthalpies by 0.07 to 0.08 eV per atom and 147 volumes by 2.2% on average. Its competing phases and elements may have used any of our builds. Put on one zero, their energies agreed within 0.13 meV per atom in nine of ten, but about one magnetic run in fifty ended in another state."}, "notes": ["A learned potential took the relaxation's first steps, and DFT finished it. No distortion of lower symmetry was looked for, except any that an order of spins or orbitals brings, so the crystal may be unstable against one.", "The values with spin–orbit coupling rest on a further run, with no atom moved and the spins started along c. All the others leave it out. With Pa to Cm we haven't tested the coupling's effect on the formation energy against measurement, and it can differ much between functionals and between programs.", "The hull is built from a list of measured and predicted phases of these elements, in the same method. Most of those were relaxed by a learned potential and then loosely by DFT, which in a few left the potential's cell as it was.", "In our tests the cohesive energies of 22 transition metals missed by 0.4 eV per atom on average, and a compound carries its elements' errors in proportion.", "In our tests the cohesive energies of Th to Cm missed by up to 1 eV per atom.", "The states at the Fermi level are averaged over about 0.1 eV.", "The formation energy is relative to bcc K, tetragonal Pa, fcc Ir and O₂ molecules.", "Our list of phases has no other structure of this formula, so none was compared.", "Few compounds of Pa have been made, so a missing competing phase is likelier than usual.", "Protactinium has no stable isotope, so this crystal is radioactive.", "Without a U, r²SCAN can turn an insulating oxide or halide with moments into a metal.", "The magnetic orders were compared without spin–orbit coupling, which is strong on Ir, and can change which is lowest.", "r²SCAN can give a metal moments that are too large, or that the real one lacks, and can choose the wrong order."], "caution": "Some of these results are doubtful; see the notes after them.", "structure": {"cell": {"a": 8.245}, "sites": [["K", "8c", 0.25, 0.25, 0.25], ["Pa", "4a", 0, 0, 0], ["Ir", "4b", 0.5, 0.5, 0.5], ["O", "24e", 0.2624, 0, 0]], "relaxed_in": "r²SCAN", "before_relaxation": {"source": "a calculated one from the Alexandria database", "space_group": "Fm-3m", "cell": {"a": 8.32}, "sites": [["K", "8c", 0.25, 0.25, 0.25], ["Pa", "4a", 0, 0, 0], ["Ir", "4b", 0.5, 0.5, 0.5], ["O", "24e", 0.2615, 0, 0]]}}, "values": {"formation_energy_eV_per_atom": -2.283, "energy_above_hull_meV_per_atom": 14, "cohesive_energy_eV_per_atom": 5.51, "band_gap_eV": 0.0, "states_at_fermi_level_per_eV_per_atom": 0.33, "unenhanced_sommerfeld_coefficient_mJ_per_K2_per_mol_of_atoms": 0.78, "density_g_per_cm3": 7.08, "volume_Å3_per_atom": 14.01, "magnetic_order": "antiferromagnetic", "kind_of_order_is_decided_in_this_method": true, "net_moment_μB_per_formula_unit": 0.0, "formation_energy_with_spin_orbit_eV_per_atom": -2.316, "band_gap_with_spin_orbit_eV": 0.0, "states_at_fermi_level_with_spin_orbit_per_eV_per_atom": 0.27, "dimensions_of_bonding": 3, "is_polar": false, "nearest_neighbours_Å": {"Ir–O": 1.96, "Pa–O": 2.16, "K–O": 2.92}, "neighbours": {"K": "12 O at 2.92 Å [KO₁₂ cuboctahedron]", "Pa": "6 O at 2.16 Å [PaO₆ octahedron]", "Ir": "6 O at 1.96 Å [IrO₆ octahedron]", "O": "1 Ir at 1.96 Å, 1 Pa at 2.16 Å and 4 K at 2.92 Å"}, "shortest_distances_of_other_pairs_Å": {"K–Pa": 3.57, "K–Ir": 3.57}, "lowest_mixture_of_other_formulas": [{"formula": "KIrO3", "space_group": "Pn-3", "share_of_atoms": 0.5, "formation_energy_eV_per_atom": -1.227, "structure_is_from": "the Materials Project"}, {"formula": "KPaO3", "space_group": "Pm-3m", "share_of_atoms": 0.5, "formation_energy_eV_per_atom": -3.368, "structure_is_from": "the Materials Project"}], "energy_above_that_mixture_meV_per_atom": 14}, "notes_on_the_results": {"notes": ["Through its 6 O, Pa shares corners with 6 Ir. Through its 6 O, Ir shares corners with 6 Pa. That count leaves out K.", "The Ir ions lie on a symmetry axis and, by a rough count from the net moment, may have their d level partly filled. Uniform strains that split it led to no clearly lower state, but no run started from a Jahn–Teller distortion that alternates from ion to ion. So r²SCAN could have missed a gap that needs such a distortion, or an order of the orbitals or charges.", "The run with the coupling was started afresh, and also from larger moments. The starts ended within 0.1 meV per atom of each other, and the first is given.", "With spin–orbit coupling, Ir's spin density can point many ways within each atom, and r²SCAN has no unique form for that. The run with it takes the locally collinear form, which follows the spin's direction at each point. The gap and Ir's spin can depend strongly on that choice, and on the code. The projected form, which is the DFT code's default and takes only the spin along one axis, tends to give narrower gaps, and the multicollinear form wider ones. None is known to be the most accurate. We haven't tested this form's energies or densities of states against another code."]}, "run_times": {"relaxation_and_ground_state": ["The learned potential PET-MAD, first guess at the structure, which DFT may not use (10 atoms): 13 s on 4 vCPUs (AMD EPYC).", "r²SCAN single point, 13 runs: from 9 s (10 atoms, 6×6×6 k-mesh, light settings) to 49 s (20 atoms, 108 k-points, spin-polarised, light settings) on 4 vCPUs (Intel Xeon), summing to 3.9 min.", "r²SCAN single point, 7 runs (spin-polarised): from 7 s (20 atoms, 64 k-points, light settings) to 67 s (40 atoms, 256 k-points) on 16 vCPUs, summing to 2.6 min.", "r²SCAN relaxation, 4 runs (spin-polarised): from 9 s (10 atoms, 7×7×7 k-mesh, 5 steps) to 25 s (10 atoms, 600 k-points, 5 steps) on 16 vCPUs (Intel Xeon), summing to 81 s.", "r²SCAN single point with band energies (20 atoms, 512 k-points, bands at 98 k-points, spin-polarised): 45 s on 16 vCPUs (Intel Xeon).", "r²SCAN single point (20 atoms, 64 k-points, with the density of states on a finer mesh, spin-polarised): 52 s on 16 vCPUs (Intel Xeon).", "r²SCAN+SOC single point, 2 runs (20 atoms, 64 k-points, with the density of states on a finer mesh): 4.7 to 7.4 min each on 16 vCPUs (Intel Xeon).", "Together these used 5.0 vCPU-hours."]}}